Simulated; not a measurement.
{"formula": "Cu4Zn", "space_group": "C2/m", "property": "plasma frequency and Fermi velocity", "method": {"name": "r²SCAN", "program": "The DFT code and BoltzTraP2 26.3.1", "known_error": "In our tests on 28 metals, its plasma frequencies missed the measured ones by 13% in the median and were mostly too high, most of all in the magnets Fe and FeSn, at 1.7 and 2.6 times the measured."}, "notes": ["BoltzTraP2 interpolated the bands from 2561 irreducible k-points. The sums over the Fermi surface are at 300 K, without spin–orbit coupling. The plasma frequency is Drude's, unscreened. All electrons are taken to have one mean free path λ, which isn't calculated. Correlations that make electrons heavier are left out.", "The remaining notes are on the crystal's structure and ground state.", "Another structure of this formula, one from Alexandria in space group I4/m, lies 10 meV per atom below the crystal."], "structure": {"cell": {"a": 8.469, "b": 2.582, "c": 6.259, "beta": 120.18}, "sites": [["Cu", "4i", 0.1981, 0, 0.7973], ["Cu", "4i", 0.3988, 0, 0.5967], ["Zn", "2a", 0, 0, 0]], "relaxed_in": "r²SCAN", "starting_structure": "a calculated one from the Alexandria database"}, "values": {"plasma_frequency_eV": 8.83, "rms_fermi_velocity_1e5_m_per_s": 11.2, "resistivity_times_mean_free_path_1e-16_ohm_m2": 7.26, "lowest_plasma_frequency_eV": 8.59, "highest_plasma_frequency_eV": 9.12, "resistivity_times_mean_free_path_along_best_axis_1e-16_ohm_m2": 6.92, "resistivity_times_mean_free_path_along_worst_axis_1e-16_ohm_m2": 7.57}, "ground_state": {"method": "r²SCAN", "program": "dft", "energy_above_hull_meV_per_atom": 14, "magnetic_order": "none"}, "notes_on_the_results": {"notes": ["The plasma frequency is 9.12 eV at 15° from a, 8.77 at 15° from the normal to the ab plane and 8.59 along b, with a root mean square of 8.83. On their own k-mesh, these sums have 0.28 states per eV and atom at the Fermi level.", "The resistivity times λ is 6.92 × 10⁻¹⁶ Ω m² at 15° from a, 7.32 along b and 7.57 at 15° from the normal to the ab plane, with a harmonic mean of 7.26."]}, "run_times": {"this_property": ["r²SCAN single point with band energies, 3 runs (5 atoms, 800 k-points): from 18 s (bands at 321 k-points) to 22 s (bands at 320 k-points) on 4 vCPUs (Intel Xeon), summing to 59 s.", "r²SCAN single point with band energies, 3 runs (5 atoms, 800 k-points): from 9 s (bands at 1,009 k-points) to 12 s (bands at 1,280 k-points) on 16 vCPUs, summing to 32 s.", "BoltzTraP2, band interpolation and Boltzmann transport, 3 runs (5 atoms): from 9 s (4 bands, 321 irreducible k-points) to 40 s (5 bands, 2,561 irreducible k-points) on 4 vCPUs (AMD EPYC), summing to 62 s.", "Together these used 17 vCPU-minutes."]}}